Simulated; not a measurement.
{"title": "Diffusion of B through Ni₂Si, as an interstitial", "series": ["B in silicides, between the sites", "Light impurities in Ni₂Si, between the sites"], "method": "Plane-wave PAW DFT in VASP 6.6.1, in a neutral periodic cell of the ideal crystal, of fixed size, with no spin–orbit coupling. The supercells have no spin, though PBEsol tested the guest's main structures for a moment. The learned potentials PET-OMat-S 1.0 and PET-MAD-S 1.6 proposed structures and shaped the optimiser's steps, and give none of the values. r²SCAN relaxed them with quicker settings: a coarse 2×2×2 k-mesh, a smearing of 0.2 eV, a cutoff of 400 eV, and softer PAW datasets, some with fewer semicore shells. Those also gave the guest's force constants, by central differences with the host held still. Its final energies are single points at 500 eV, with the recommended or harder datasets, on a 6×6×5 mesh in the coarse mesh's density (Harris's energy), extrapolated from a smearing of 0.1 eV to none. For those each structure was given any symmetry that it had within 0.1 Å, and stretched to those datasets' lattice, which was relaxed at 800 eV. r²SCAN+rVV10, PBEsol and RPBE gave single points at those structures on the coarse mesh, stretched to each one's own lattice (for r²SCAN+rVV10 only to first order, by the pressure), and take r²SCAN's correction for the mesh and its force constants. Each relaxed its own gases and elements.", "search": "Between them the potentials found 15 forms and tried 109 paths. r²SCAN's runs on those that could matter numbered 30 for single points, 4 for relaxations and 11 for searches for saddles. Each new saddle that converged was followed down to its ends. Twenty random cases were searched again, harder and from another seed but with the same potentials. They gave no path that was over 0.02 eV (1%) lower. The guest may push out a host atom that stays near, but the crystal has no other defect. In a real film, grain boundaries are often much faster than the lattice.", "definitions": "A migration barrier is the highest saddle of the lowest path found on which the guest can travel without end in those directions, over its lowest form. Directions are on the conventional cell's three axes. The diffusivity is a lone interstitial's, from harmonic transition-state theory for each hop found, summed over the crystal's network of them. It counts only the guest's own vibrations, and leaves out the host's, tunnelling, recrossing, expansion, melting and changes of phase. The theory fails where a barrier is under a few kT, and an error of 0.1 eV is 0.75 decades at 400 °C. The activation energy and D₀ are those of the tangent to ln D against 1/kT. The permeability is the interstitials' steady flux times a film's thickness, with 1 bar of each named gas on one side and no guest on the other. It assumes a dilute solution, surfaces in equilibrium with the gases, and that no compound of the guest forms, so under a reactive gas it's only a coefficient, to be scaled down to the guest's real activity. A relaxation volume is the defect's swelling of the crystal at a fixed shape: the rise in the cell's pressure times its volume, over the bulk modulus for an even scaling of the perfect crystal. A free crystal's can differ much where the crystal is anisotropic or its atoms shift under pressure, and a small one even in sign. The strain energy is roughly what the even swelling would release, and hasn't been taken off.", "known_errors": "The main method was set against measurements of B, C, N or O in compounds: 1 of its activation energies was off by 8% (0.17 eV too high). That had too few cases for a verdict. Any other quantity here is unchecked. In tests, a still finer mesh moved barriers by up to 0.04 eV (3%) in eight cases, harder datasets at 600 eV by up to 0.01 eV (1%) in six, and a self-consistent density by as much in five. The fine mesh's own correction can be 0.2 eV (about 10%), so the path that the coarse one chose may not be quite the lowest. The cell's size wasn't tested. Relaxation volumes come from the coarse mesh, and were up to 12% off for five interstitials, and probably about 20% for copper's vacancy, though one doubtful test gave 50%. A hop that seemed to lie well under the highest had only one single point, which can miss its top.", "host": {"name": "Ni₂Si", "structure": "Co₂Si type", "space_group": "Pnma (62)", "r²SCAN lattice constants, Å": [4.942, 3.697, 7.008], "r²SCAN bulk modulus, under a uniform stretch with no relaxation, GPa": 226, "supercell": "96 sites, about 10 Å or more from their images", "formation energy, eV per atom": {"r²SCAN": -0.54, "r²SCAN+rVV10": -0.55, "PBEsol": -0.63, "RPBE": -0.52}, "r²SCAN mean Bader charges, e": {"Ni": -0.29, "Si": 0.57}}, "traps": "In r²SCAN, the Ni vacancy binds this guest by 0.74 eV. That vacancy isn't a plain one: with the guest a host atom takes another element's site. In r²SCAN, the Si vacancy binds this guest by 2.95 eV. With vacancies in equilibrium, r²SCAN has at most about 10^-7 of the guests as interstitials at 400 °C. So a measured diffusivity would be that much lower, unless the guest moves faster with vacancies, which wasn't calculated. Such traps lower the effective diffusivity, but not the steady permeation by interstitials.", "values": {"migration barrier along [0 1 0], eV": {"static": {"r²SCAN": 0.52, "r²SCAN+rVV10": 0.54, "PBEsol": 0.56, "RPBE": 0.39}, "with zero-point energies": {"r²SCAN": 0.49, "r²SCAN+rVV10": 0.51, "PBEsol": 0.53, "RPBE": 0.36}}, "migration barrier within the (1 0 0) plane, eV": {"static": {"r²SCAN": 0.96, "r²SCAN+rVV10": 0.97, "PBEsol": 0.95, "RPBE": 0.83}, "with zero-point energies": {"r²SCAN": 0.93, "r²SCAN+rVV10": 0.94, "PBEsol": 0.93, "RPBE": 0.8}}, "migration barrier in all three dimensions, eV": {"static": {"r²SCAN": 1.0, "r²SCAN+rVV10": 1.03, "PBEsol": 1.04, "RPBE": 0.83}, "with zero-point energies": {"r²SCAN": 0.97, "r²SCAN+rVV10": 1.0, "PBEsol": 1.0, "RPBE": 0.8}}, "agreement": "r²SCAN, r²SCAN+rVV10, PBEsol and RPBE put the lowest static barrier from 0.39 to 0.56 eV, a spread of 33% of r²SCAN's value.", "diffusivity in the fastest direction": {"direction, in r²SCAN at 400 °C": "along [0 1 0]", "log₁₀ D, with D in m²/s": {"100 °C": {"r²SCAN": -13.6, "r²SCAN+rVV10": -13.9, "PBEsol": -14.2, "RPBE": -11.9}, "400 °C": {"r²SCAN": -10.6, "r²SCAN+rVV10": -10.7, "PBEsol": -10.9, "RPBE": -9.6}, "800 °C": {"r²SCAN": -9.2, "r²SCAN+rVV10": -9.3, "PBEsol": -9.3, "RPBE": -8.6}}, "activation energy at 400 °C, eV": {"r²SCAN": 0.5, "r²SCAN+rVV10": 0.52, "PBEsol": 0.55, "RPBE": 0.37}, "log₁₀ D₀ at 400 °C, with D₀ in m²/s": {"r²SCAN": -6.8, "r²SCAN+rVV10": -6.8, "PBEsol": -6.7, "RPBE": -6.8}}, "diffusivity in the slowest direction": {"direction, in r²SCAN at 400 °C": "along [1 0 0]", "log₁₀ D, with D in m²/s": {"100 °C": {"r²SCAN": -19.6, "r²SCAN+rVV10": -20.0, "PBEsol": -19.9, "RPBE": -17.4}, "400 °C": {"r²SCAN": -13.6, "r²SCAN+rVV10": -13.8, "PBEsol": -13.7, "RPBE": -12.4}, "800 °C": {"r²SCAN": -10.8, "r²SCAN+rVV10": -10.9, "PBEsol": -10.8, "RPBE": -10.1}}, "activation energy at 400 °C, eV": {"r²SCAN": 1.0, "r²SCAN+rVV10": 1.03, "PBEsol": 1.03, "RPBE": 0.83}, "log₁₀ D₀ at 400 °C, with D₀ in m²/s": {"r²SCAN": -6.1, "r²SCAN+rVV10": -6.0, "PBEsol": -6.0, "RPBE": -6.2}}, "log₁₀ of the permeability in the fastest direction, in atoms m⁻¹ s⁻¹": {"under B₂H₆ and H₂": {"100 °C": {"r²SCAN": -7.8, "r²SCAN+rVV10": -7.2, "PBEsol": -6.4, "RPBE": -4.0}, "400 °C": {"r²SCAN": 7.8, "r²SCAN+rVV10": 8.1, "PBEsol": 8.6, "RPBE": 9.9}, "800 °C": {"r²SCAN": 15.2, "r²SCAN+rVV10": 15.4, "PBEsol": 15.6, "RPBE": 16.5}}}}, "the lowest form, in r²SCAN": {"form": "The guest lies 1.44 Å from the nearest site, which is one of Ni.", "guest's nearest atoms' distances, Å": {"Ni": [1.88, 1.91, 1.94, 1.98, 2.11], "Si": [2.04, 2.3, 2.43]}, "guest's Bader charge, e": -0.61, "guest's Bader volume, Å³": 7.4, "quanta of the guest's vibrations, meV": [60, 76, 95], "relaxation volume, Å³": 9.2, "strain energy of the fixed cell, eV": 0.06, "atoms around the guest (x y z from it, Å)": "Ni -0.78 0.64 -1.59; Ni 0.66 -1.74 0.43; Ni -1.44 0.38 1.24; Ni 1.84 0.27 -0.67; Si 1.06 0.25 1.73; Ni 0.33 2.05 0.36; Si -1.72 -1.53 -0.01; Si 0.48 -1.46 -1.88; Si -1.98 2.20 -0.05; Si 0.77 2.21 -1.91; Ni -3.13 0.26 -0.65; Ni -0.22 -1.56 2.88; Ni 1.25 0.30 -3.13; Ni -2.04 -1.51 -2.28; Si 3.06 -1.59 0.02"}, "the highest saddle for travel along [0 1 0], in r²SCAN": {"on a hop in which": "the guest moves 1.85 Å", "form": "The guest lies 1.61 Å from the nearest site, which is one of Si.", "guest's nearest atoms' distances, Å": {"Ni": [1.89, 1.89, 1.98, 1.98], "Si": [1.97, 1.97]}, "guest's Bader charge, e": -1.01, "guest's Bader volume, Å³": 8.7, "quanta of the guest's vibrations across the path, meV": [77, 101], "relaxation volume, Å³": 10.7, "strain energy of the fixed cell, eV": 0.08, "atoms around the guest (x y z from it, Å)": "Ni -0.15 -0.97 1.62; Ni 0.15 0.97 -1.62; Si -1.34 -0.98 -1.05; Si 1.34 0.98 1.05; Ni -1.72 0.91 0.36; Ni 1.72 -0.91 -0.36; Ni -0.21 2.73 1.41; Ni 0.21 -2.73 -1.41; Si -1.08 2.77 -0.83; Si 1.08 -2.77 0.83; Si -1.42 0.92 2.69; Si 1.42 -0.92 -2.69; Ni -1.64 -2.74 0.40; Ni 1.64 2.74 -0.40; Ni -2.30 0.94 -2.16; Ni 2.30 -0.94 2.16; Ni -0.84 -0.94 -3.21; Ni 0.84 0.94 3.21; Ni 2.69 0.91 -2.05; Ni -2.69 -0.91 2.05"}, "the highest saddle for travel within the (1 0 0) plane, in r²SCAN": {"on a hop in which": "the guest moves 2.24 Å", "form": "The guest lies 1.32 Å from the nearest site, which is one of Ni.", "guest's nearest atoms' distances, Å": {"Ni": [1.82, 1.82, 2.07, 2.07], "Si": [2.06, 2.06]}, "guest's Bader charge, e": -0.68, "guest's Bader volume, Å³": 8.1, "quanta of the guest's vibrations across the path, meV": [72, 109], "relaxation volume, Å³": 10.3, "strain energy of the fixed cell, eV": 0.07, "atoms around the guest (x y z from it, Å)": "Ni -1.27 1.17 0.56; Ni 1.27 -1.17 -0.56; Si -1.65 -0.92 -0.81; Si 1.65 0.92 0.81; Ni -0.25 0.85 -1.87; Ni 0.25 -0.85 1.87; Ni -0.78 -2.70 0.37; Ni 0.78 2.70 -0.37; Ni -2.27 -0.94 1.49; Ni 2.27 0.94 -1.49; Si -0.95 0.94 2.81; Si 0.95 -0.94 -2.81; Ni 2.74 -0.99 1.46; Ni -2.74 0.99 -1.46; Si -1.50 2.87 -0.84; Si 1.50 -2.87 0.84; Ni -0.18 -2.80 -2.09; Ni 0.18 2.80 2.09"}, "the highest saddle for travel in all three dimensions, in r²SCAN": {"on a hop in which": "the guest moves 2.62 Å", "form": "The guest lies 1.25 Å from the nearest site, which is one of Ni.", "guest's nearest atoms' distances, Å": {"Ni": [1.78, 1.79, 2.12, 2.12, 2.16], "Si": [2.19, 2.19]}, "guest's Bader charge, e": -0.28, "guest's Bader volume, Å³": 7.1, "quanta of the guest's vibrations across the path, meV": [51, 115], "relaxation volume, Å³": 11.9, "strain energy of the fixed cell, eV": 0.1, "atoms around the guest (x y z from it, Å)": "Ni 1.65 0.00 -0.67; Ni -1.70 0.00 0.58; Ni -0.22 1.75 -1.18; Ni -0.22 -1.75 -1.18; Ni 0.57 0.00 2.08; Si -0.09 1.90 1.08; Si -0.09 -1.90 1.08; Si 0.29 0.00 -2.59; Ni -1.93 0.00 -2.03; Ni 2.25 1.82 1.31; Ni 2.25 -1.82 1.31; Si -2.54 1.85 -0.83; Si -2.54 -1.85 -0.83; Si 2.70 1.91 -0.95; Si 2.70 -1.91 -0.95"}, "path": {"about": "These hops can be repeated without end, with any steps between forms that differ by under 0.35 Å, which are taken to have no barrier and aren't listed. Energies here are r²SCAN's with the quicker settings, which can be 0.1 eV or more off, over form A, which is the lowest. A form with no energy wasn't fully relaxed in DFT, and its shape may be a learned potential's. A is in none of these hops, so the barrier includes their forms' height over it, and reaching them from A may cost more.", "forms": {"A": {"energy, eV": 0.0, "form": "The guest lies 1.44 Å from the nearest site, which is one of Ni.", "guest's nearest atoms' distances, Å": {"Ni": [1.88, 1.91, 1.94, 1.98, 2.11], "Si": [2.04, 2.3, 2.43]}}, "B": {"energy, eV": 0.07, "form": "The guest lies 1.3 Å from the nearest site, which is one of Si.", "guest's nearest atoms' distances, Å": {"Ni": [1.89, 1.98, 2.17, 2.17, 2.3, 2.3], "Si": [1.96, 2.22, 2.22]}}}, "hops": [{"from": "B", "to": "B", "in which": "the guest moves 1.85 Å", "top, eV": 0.54}]}, "run_times": ["a perfect crystal, relaxed in r²SCAN in VASP, 5 runs (1 to 12 atoms): 64 to 1,853 s each on 32 vCPUs (AMD EPYC, Intel Xeon).", "a perfect crystal, relaxed in PBEsol in VASP, 4 runs (1 to 12 atoms): 35 to 659 s each on 32 vCPUs (AMD EPYC, Intel Xeon).", "a perfect crystal, relaxed in RPBE in VASP, 4 runs (1 to 12 atoms): 33 to 1,436 s each on 32 vCPUs (AMD EPYC, Intel Xeon).", "a perfect crystal, relaxed in r²SCAN+rVV10 in VASP, 4 runs (1 to 12 atoms): 77 to 718 s each on 32 vCPUs (AMD EPYC, Intel Xeon).", "a reference gas, relaxed in r²SCAN in VASP, with its vibrations, 2 runs (2 to 8 atoms): 197 to 926 s each on 16 vCPUs (AMD EPYC).", "a reference gas, relaxed in PBEsol in VASP, with its vibrations, 2 runs (2 to 8 atoms): 195 to 347 s each on 16 vCPUs (AMD EPYC).", "a reference gas, relaxed in RPBE in VASP, with its vibrations, 2 runs (2 to 8 atoms): 90 to 338 s each on 16 vCPUs (AMD EPYC).", "a reference gas, relaxed in r²SCAN+rVV10 in VASP, with its vibrations, 2 runs (2 to 8 atoms): 550 to 2,376 s each on 16 vCPUs (AMD EPYC).", "single points in r²SCAN and r²SCAN+rVV10 in VASP, with Bader charges by critic2, and r²SCAN's levels on the fine mesh, 9 runs (96 to 97 atoms): 2,741 to 8,612 s each on 32 vCPUs (AMD EPYC, Intel Xeon).", "a PBEsol single point in VASP, on the coarse mesh, 9 runs (96 to 97 atoms): 372 to 760 s each on 16 vCPUs (AMD EPYC, Intel Xeon).", "a RPBE single point in VASP, on the coarse mesh, 9 runs (96 to 97 atoms): 387 to 753 s each on 16 vCPUs (AMD EPYC, Intel Xeon).", "a search for forms and paths with the learned potential PET-OMat-S 1.0, which only proposes structures (97 atoms): 543 s on 8 vCPUs (Intel Xeon).", "a search for forms and paths with the learned potential PET-MAD-S 1.6, which only proposes structures (97 atoms): 803 s on 8 vCPUs (Intel Xeon).", "the choice of the next runs, with any further paths from the learned potential PET-OMat-S 1.0, 12 runs: 2 to 21 s each on 4 vCPUs (AMD EPYC, Intel Xeon).", "a r²SCAN single point in VASP, to screen a proposed structure, 30 runs (97 atoms): 389 to 1,053 s each on 16 vCPUs (AMD EPYC, Intel Xeon).", "a r²SCAN relaxation in VASP, with the guest's force constants, 4 runs (97 atoms): 1,341 to 7,445 s each on 32 vCPUs (AMD EPYC, Intel Xeon).", "a r²SCAN search for a saddle in VASP, with the guest's force constants and a descent to its ends, 10 runs (97 atoms): 1,354 to 6,860 s each on 32 vCPUs (AMD EPYC, Intel Xeon).", "a r²SCAN search for a saddle in VASP, from an elastic band, with the guest's force constants and a descent to its ends (97 atoms): 6,637 s on 32 vCPUs (Intel Xeon).", "PBEsol single points in VASP, with and without spin, 2 runs (97 atoms): 1,097 to 1,143 s each on 16 vCPUs (AMD EPYC)."]}